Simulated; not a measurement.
{"formula": "BaSrMg2Si2", "space_group": "P4mm", "property": "Raman spectrum", "method": {"name": "harmonic modes at Γ, from force constants by perturbation theory in r²SCAN", "program": "The DFT code, with our own scripts for the modes and their symmetries", "known_error": "In our tests on 8 metals, half of 23 measured Raman lines were met within 2.1%, but three were 13 to 15% off."}, "notes": ["Only a few kinds of bond are examined in naming a mode's motion, so it may also stretch others.", "The lines' areas aren't calculated.", "The k-points can move a metal's low modes far: in our tests a denser mesh raised one by half in one metal, and made a large imaginary one real in another."], "caution": "Some of these results are doubtful; see the notes after them.", "structure": {"cell": {"a": 4.596, "c": 7.728}, "sites": [["Ba", "1a", 0, 0, 0], ["Sr", "1b", 0.5, 0.5, 0.3254], ["Mg", "2c", 0.5, 0, 0.6562], ["Si", "1a", 0, 0, 0.4457], ["Si", "1b", 0.5, 0.5, 0.863]], "relaxed_in": "r²SCAN", "starting_structure": "a calculated one from the Open Quantum Materials Database"}, "values": {"lines_allowed_by_symmetry": 10, "strongest_line_cm-1": null, "strongest_line_percent_of_area": null, "strongest_line_efficiency_1e-9_per_cm_per_sr": null, "total_efficiency_1e-9_per_cm_per_sr": null, "lines": [{"frequency_cm-1": 87, "symmetry": "E", "kinetic_energy_and_motion": "Sr 51%, Ba 46%"}, {"frequency_cm-1": 102, "symmetry": "A1", "kinetic_energy_and_motion": "Sr 63%, Ba 36%"}, {"frequency_cm-1": 127, "symmetry": "E", "kinetic_energy_and_motion": "Si 34%, Mg 33%, Sr 22%"}, {"frequency_cm-1": 145, "symmetry": "A1", "kinetic_energy_and_motion": "Si 56%, Ba 22%"}, {"frequency_cm-1": 182, "symmetry": "E", "kinetic_energy_and_motion": "Si 83%, Mg 16%"}, {"frequency_cm-1": 223, "symmetry": "B1", "kinetic_energy_and_motion": "Mg 100%; stretches Mg–Si"}, {"frequency_cm-1": 236, "symmetry": "E", "kinetic_energy_and_motion": "Mg 55%, Si 45%; stretches Mg–Si"}, {"frequency_cm-1": 238, "symmetry": "A1", "kinetic_energy_and_motion": "Si 99%"}, {"frequency_cm-1": 262, "symmetry": "E", "kinetic_energy_and_motion": "Mg 80%, Si 19%; stretches Mg–Si"}, {"frequency_cm-1": 296, "symmetry": "A1", "kinetic_energy_and_motion": "Mg 71%, Si 27%; stretches Mg–Si"}], "optical_modes_by_where_symmetry_allows_them": {"Raman": "B1", "Raman and infrared": "4A1 + 5E"}}, "ground_state": {"method": "r²SCAN", "program": "dft", "energy_above_hull_meV_per_atom": 9, "magnetic_order": "none"}, "notes_on_the_results": {"notes": ["In r²SCAN the crystal has no gap, so any laser would be in resonance.", "A separate calculation of its harmonic spectrum, by frozen waves, found no imaginary mode at its own wavevectors."]}, "run_times": {"this_property": ["r²SCAN DFPT Γ-point phonons with their ground state (6 atoms, 512 k-points): 4.8 min on 16 vCPUs (Intel Xeon)."]}}